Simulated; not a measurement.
{"formula": "Co2Fe3Sb(PO4)6", "space_group": "P1", "property": "relaxed structure and formation energy", "method": {"name": "r²SCAN+U (U = 2.3 eV on Co and 2.5 eV on Fe)", "program": "dft", "known_error": "On oxides and halides with a U in our tests, it missed measured formation enthalpies by 0.03 eV per atom and volumes by 1% on average. Its competing phases and elements may have used any of our builds. Put on one zero, their energies agreed within 0.13 meV per atom in nine of ten, but about one magnetic run in fifty ended in another state."}, "notes": ["A learned potential took the relaxation's first steps, and DFT finished it. No distortion of lower symmetry was looked for, except any that an order of spins or orbitals brings, so the crystal may be unstable against one.", "The values with spin–orbit coupling rest on a further run, with no atom moved and the spins started along c. All the others leave it out.", "The hull is built from a list of measured and predicted phases of these elements, in the same method. Most of those were relaxed by a learned potential and then loosely by DFT, which in a few left the potential's cell as it was.", "The energies of the metals with a U, and of O₂, F₂ and Cl₂, each have a shift that is fitted to measured formation enthalpies.", "A label such as Co1 counts that element's sites, in the structure's order.", "The formation energy is relative to Co's fitted energy, Fe's fitted energy, rhombohedral Sb, black P (measured enthalpies usually start from red P or else from white P, which lies higher) and O₂'s fitted energy.", "In our tests on oxides, the gap in r²SCAN with a U missed measured ones by 0.5 eV on average, and was about as often too wide as too narrow.", "r²SCAN+U can choose the wrong magnetic order, or give one to a crystal that really has none.", "With a U, an order of the d orbitals can distort a crystal far more than it really does."], "caution": "Some of these results are doubtful; see the notes after them.", "structure": {"cell": {"a": 8.481, "b": 8.482, "c": 8.484, "alpha": 60.72, "beta": 60.64, "gamma": 60.73}, "sites": [["Co", "1a", 0, 0, 0], ["Co", "1a", 0.4979, 0.4946, 0.4921], ["Fe", "1a", 0.144, 0.1443, 0.1446], ["Fe", "1a", 0.3546, 0.3542, 0.3559], ["Fe", "1a", 0.8567, 0.8558, 0.8565], ["Sb", "1a", 0.6425, 0.6425, 0.6432], ["P", "1a", 0.0469, 0.4523, 0.754], ["P", "1a", 0.2473, 0.958, 0.5457], ["P", "1a", 0.4524, 0.7538, 0.0476], ["P", "1a", 0.5463, 0.2469, 0.9591], ["P", "1a", 0.7539, 0.0471, 0.4538], ["P", "1a", 0.9593, 0.5459, 0.2471], ["O", "1a", 0.0579, 0.2557, 0.9101], ["O", "1a", 0.0927, 0.9365, 0.7435], ["O", "1a", 0.1095, 0.5041, 0.321], ["O", "1a", 0.1909, 0.9891, 0.387], ["O", "1a", 0.2381, 0.4434, 0.5887], ["O", "1a", 0.2551, 0.9087, 0.06], ["O", "1a", 0.3213, 0.1083, 0.504], ["O", "1a", 0.3876, 0.1899, 0.9906], ["O", "1a", 0.4145, 0.7543, 0.561], ["O", "1a", 0.444, 0.5885, 0.2391], ["O", "1a", 0.4913, 0.686, 0.8863], ["O", "1a", 0.5044, 0.3209, 0.1094], ["O", "1a", 0.5623, 0.4133, 0.7549], ["O", "1a", 0.5878, 0.2382, 0.446], ["O", "1a", 0.6096, 0.8221, 0.9976], ["O", "1a", 0.6863, 0.8854, 0.4932], ["O", "1a", 0.7443, 0.0924, 0.9376], ["O", "1a", 0.7552, 0.5623, 0.4138], ["O", "1a", 0.8217, 0.9981, 0.6108], ["O", "1a", 0.8851, 0.4914, 0.6868], ["O", "1a", 0.9089, 0.0597, 0.2568], ["O", "1a", 0.9387, 0.7435, 0.0921], ["O", "1a", 0.9899, 0.3874, 0.1907], ["O", "1a", 0.9971, 0.6096, 0.8221]], "relaxed_in": "r²SCAN+U (U = 2.3 eV on Co and 2.5 eV on Fe)", "before_relaxation": {"source": "a calculated one from the Materials Project", "space_group": "R3", "cell": {"a": 8.675, "c": 20.816}, "sites": [["Co", "3a", 0, 0, 0], ["Co", "3a", 0, 0, 0.4924], ["Fe", "3a", 0, 0, 0.1383], ["Fe", "3a", 0, 0, 0.3477], ["Fe", "3a", 0, 0, 0.6365], ["Sb", "3a", 0, 0, 0.8504], ["P", "9b", 0.0035, 0.7078, 0.242], ["P", "9b", 0.0371, 0.368, 0.4082], ["O", "9b", 0.0004, 0.801, 0.3033], ["O", "9b", 0.0008, 0.1998, 0.8056], ["O", "9b", 0.0163, 0.1811, 0.4176], ["O", "9b", 0.0164, 0.8371, 0.9164], ["O", "9b", 0.1396, 0.6751, 0.8479], ["O", "9b", 0.1439, 0.4688, 0.35], ["O", "9b", 0.1655, 0.6791, 0.2346], ["O", "9b", 0.1667, 0.4826, 0.7364]]}}, "values": {"formation_energy_eV_per_atom": -2.133, "energy_above_hull_meV_per_atom": 23, "band_gap_eV": 2.85, "gap_is_direct": false, "least_direct_gap_eV": 2.95, "density_g_per_cm3": 3.7, "volume_Å3_per_atom": 12.18, "magnetic_order": "ferrimagnetic", "kind_of_order_is_decided_in_this_method": true, "net_moment_μB_per_formula_unit": 1.0, "formation_energy_with_spin_orbit_eV_per_atom": -2.132, "band_gap_with_spin_orbit_eV": 2.83, "dimensions_of_bonding": 3, "is_polar": true, "nearest_neighbours_Å": {"P–O": 1.5, "Fe–O": 1.92, "Sb–O": 1.93, "Co–O": 2.09}, "neighbours": {"Co1 and Co2": "6 O at 2.09 to 2.25 Å", "Fe1, Fe2 and Fe3": "6 O at 1.92 to 2.08 Å [FeO₆ octahedron, angles 77 to 100°]", "Sb": "6 O (3 at 1.93 and 3 at 2.00 Å) [SbO₆ octahedron, angles 79 to 99°]", "P1, P2, P3, P4, P5 and P6": "4 O at 1.50 to 1.61 Å", "O1, O2, O5, O6, O10, O14, O17, O21 and O22": "1 P at 1.53 to 1.54 Å, 1 Fe at 2.05 to 2.08 Å and 1 Co at 2.09 to 2.17 Å", "O3, O4, O7, O8, O12, O15, O19, O23 and O24": "1 P at 1.50 to 1.51 Å and 1 Fe at 1.92 to 1.94 Å (P–O–Fe 150 to 156°)", "O9, O13 and O18": "1 P at 1.60 to 1.61 Å, 1 Sb at 2.00 Å and 1 Co at 2.23 to 2.25 Å", "O11, O16 and O20": "1 P at 1.57 Å and 1 Sb at 1.93 Å (P–O–Sb 152 to 153°)"}, "shortest_distances_of_other_pairs_Å": {"Co–Fe": 2.89, "Co–Sb": 3.06}, "lowest_mixture_of_other_formulas": [{"formula": "Co3Fe4(PO4)6", "space_group": "P-1", "share_of_atoms": 0.685, "formation_energy_eV_per_atom": -2.156, "structure_is_from": "the Materials Project"}, {"formula": "FeSb3(PO4)6", "space_group": "R3", "share_of_atoms": 0.315, "formation_energy_eV_per_atom": -2.158, "structure_is_from": "Alexandria"}], "energy_above_that_mixture_meV_per_atom": 23}, "notes_on_the_results": {"notes": ["The crystal's structure is within 0.1 Å of space group R3.", "The crystal's relaxation began in space group R3 with 36 atoms in the primitive cell, and didn't keep that symmetry.", "Through its 6 O, Co1 shares faces with 2 Fe, and corners with 6 P. Through its 6 O, Co2 shares faces with 1 Fe and 1 Sb, and corners with 6 P. Through its 6 O, each Fe shares a face with 1 Co, and corners with 6 P. Through its 6 O, Sb shares a face with 1 Co, and corners with 6 P. Through its 4 O, each P shares corners with 2 Co, 3 Fe and 1 Sb.", "No other structure of this formula was found to lie lower.", "Occupations of the d shells' natural orbitals, out of 1 for each spin, with U = 2.3 eV on Co and 2.5 eV on Fe: Co2, majority 1.00 × 5 and minority 1.00, 0.99, 0.09 × 2, 0.03; Co1, majority 1.00 × 2, 0.99 × 3 and minority 1.00, 0.99, 0.09 × 2, 0.03; Fe2, majority 1.00, 0.99 × 4 and minority 0.21 × 2, 0.10 × 2, 0.07; Fe1, majority 1.00, 0.99 × 4 and minority 0.21 × 2, 0.10 × 2, 0.07. Other sites are left out.", "The electrons with a U may settle in several states, and this is the lowest that a search found in this cell. The orbitals with a U have less symmetry than the starting structure, and the atoms were free to follow.", "The band gap runs from the top of the valence bands at the zone-boundary point k = (0, 0.5, 0.5) in the minority spin to the bottom of the conduction bands at a point near k = (0.38, 0.01, −0.35) in the other. The least direct gap within one spin lies at Γ. Here k is in the reciprocal axes of the conventional cell."]}, "run_times": {"relaxation_and_ground_state": ["The learned potential PET-OMat, first guess at the structure, which DFT may not use (36 atoms): 15 s on 4 vCPUs (AMD EPYC).", "r²SCAN+U single point (36 atoms, 3×3×3 k-mesh, spin-polarised): 49 s on 16 vCPUs (AMD EPYC).", "r²SCAN+U search for the lowest filling of the orbitals, 3 runs (36 atoms, spin-polarised, light settings): from 51 s (8 k-points) to 21 min (9 k-points) on 4 vCPUs (AMD EPYC), summing to 36 min.", "r²SCAN+U single point, 57 runs: from 20 s (36 atoms, 3×3×3 k-mesh, spin-polarised, light settings) to 4.9 min (72 atoms, 45 k-points, spin-polarised) on 16 vCPUs (AMD EPYC), summing to 36 min.", "r²SCAN+U relaxation, 6 runs (36 atoms, spin-polarised): from 58 s (3×3×3 k-mesh, 6 steps) to 3.3 min (90 k-points, 5 steps) on 16 vCPUs (AMD EPYC), summing to 14 min.", "r²SCAN+U single point with band energies, 4 runs (36 atoms, spin-polarised): from 50 s (3×3×3 k-mesh, bands at 21 k-points) to 4.7 min (90 k-points, bands at 122 k-points) on 16 vCPUs (AMD EPYC), summing to 8.7 min.", "r²SCAN+U+SOC single point with band energies (36 atoms, 3×3×3 k-mesh, bands at 21 k-points): 3.4 min on 16 vCPUs (AMD EPYC).", "Together these used 19 vCPU-hours."]}}